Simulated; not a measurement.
{"formula": "Zn4Ga3Al", "space_group": "C2/m", "property": "Bader charges", "method": {"name": "r²SCAN, with Bader's analysis of the density", "program": "our DFT code", "known_error": "In our tests on over 100 crystals, our DFT code's and VASP's mean charges of an element differed by 0.01 e in the median, and by about 0.3 e at most, in perchlorates, where our DFT code's match a calculation with all the electrons."}, "notes": ["Sites are numbered by element in the order of the structure's list, and are given only where an element's atoms differ by 0.05 e or more.", "A Bader charge is not an oxidation state: in a salt it's usually smaller, and in an alloy it also counts how the atoms share the space.", "Our own script averages the atoms' charges, and gives any maximum of the density on a bond between two like atoms of a non-metal or metalloid to those atoms.", "Electrons between the atoms, as in an electride, count as an atom's unless the density has a maximum there."], "caution": "The crystal's structure or ground state is in some doubt; see the notes after the results.", "values": {"mean_charges_e": {"Zn": -0.16, "Ga": -0.04, "Al": 0.74}, "charges_of_unlike_sites_e": {"Zn1": -0.31, "Zn2": -0.01, "Ga1": -0.09, "Ga2": -0.01}, "mean_basin_volumes_Å3": {"Zn": 15.9, "Ga": 19.2, "Al": 15.3}}, "structure": {"cell": {"a": 16.839, "b": 2.738, "c": 5.912, "beta": 91.73}, "sites": [["Zn", "4i", 0.124, 0, 0.4015], ["Zn", "4i", 0.2771, 0, 0.3307], ["Ga", "2a", 0, 0, 0], ["Ga", "4i", 0.1615, 0, 0.9871], ["Al", "2d", 0, 0.5, 0.5]], "relaxed_in": "r²SCAN", "starting_structure": "a calculated one from the Alexandria database"}, "ground_state": {"method": "r²SCAN", "program": "our DFT code", "energy_above_hull_meV_per_atom": 90, "magnetic_order": "none"}, "notes_on_the_results": {"notes": ["The remaining notes are on the crystal's structure and ground state.", "The crystal's relaxation moved far from the starting structure."]}, "run_times": {"this_property": ["Our DFT code, r²SCAN single point with Bader charges (8 atoms, 756 k-points): 16 s on 16 vCPUs (AMD EPYC)."]}}